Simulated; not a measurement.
{"formula": "MgAuGa2", "space_group": "Cmcm", "property": "plasma frequency and Fermi velocity", "method": {"name": "r²SCAN", "program": "The DFT code and BoltzTraP2 26.3.1", "known_error": "In our tests on 28 metals, its plasma frequencies missed the measured ones by 13% in the median and were mostly too high, most of all in the magnets Fe and FeSn, at 1.7 and 2.6 times the measured."}, "notes": ["BoltzTraP2 interpolated the bands from 1090 irreducible k-points. The sums over the Fermi surface are at 300 K, without spin–orbit coupling. The plasma frequency is Drude's, unscreened. All electrons are taken to have one mean free path λ, which isn't calculated. Correlations that make electrons heavier are left out."], "structure": {"cell": {"a": 4.173, "b": 9.426, "c": 7.285}, "sites": [["Mg", "4c", 0, 0.0797, 0.25], ["Au", "4c", 0, 0.7911, 0.25], ["Ga", "8f", 0, 0.3693, 0.0489]], "relaxed_in": "r²SCAN", "starting_structure": "a calculated one from the Alexandria database"}, "values": {"plasma_frequency_eV": 6.39, "rms_fermi_velocity_1e5_m_per_s": 10.1, "resistivity_times_mean_free_path_1e-16_ohm_m2": 13.3, "lowest_plasma_frequency_eV": 5.06, "highest_plasma_frequency_eV": 7.43, "resistivity_times_mean_free_path_along_best_axis_1e-16_ohm_m2": 10.8, "resistivity_times_mean_free_path_along_worst_axis_1e-16_ohm_m2": 18.9}, "ground_state": {"method": "r²SCAN", "program": "dft", "energy_above_hull_meV_per_atom": 20, "magnetic_order": "none"}, "notes_on_the_results": {"notes": ["The plasma frequency is 7.43 eV along c, 6.46 along a and 5.06 along b, with a root mean square of 6.39. On their own k-mesh, these sums have 0.28 states per eV and atom at the Fermi level.", "The resistivity times λ is 10.8 × 10⁻¹⁶ Ω m² along c, 12.6 along a and 18.9 along b, with a harmonic mean of 13.3.", "The remaining notes are on the crystal's structure and ground state.", "The crystal's relaxation began in space group P2_1/m with 8 atoms in the primitive cell, and ended within 0.03 Å of the higher symmetry of space group Cmcm."]}, "run_times": {"this_property": ["r²SCAN single point with band energies, 5 runs (8 atoms, 320 k-points): from 10 s (bands at 160 k-points) to 19 s (bands at 1,090 k-points) on 16 vCPUs (AMD EPYC), summing to 73 s.", "BoltzTraP2, band interpolation and Boltzmann transport, 3 runs (8 atoms, 5 bands): from 7 s (432 irreducible k-points) to 12 s (1,090 irreducible k-points) on 4 vCPUs (AMD EPYC), summing to 30 s.", "Together these used 21 vCPU-minutes."]}}